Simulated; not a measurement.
{"material": "amorphous SiO₂/largely crystalline HfO₂ with an oxide layer of 50% Sc and 50% Y", "family": "dipole layers between amorphous silica and largely crystalline hafnia", "design": {"dopant": "Y", "codopant": "Sc", "share": 50}, "added_cations_1e14_per_cm2": {"Sc": 3.63, "Y": 3.63}, "method": "Learned potentials made this structure. NEP89 quenched the two films, and PET-MAD relaxed them, and then, with every mass set to 25 u, melted the middle of the stack at 5000 K, held it at 3200 K for 4.5 ps, cooled it to 1400 K in 9 ps and then to 100 K, and relaxed it. r²SCAN at 500 eV (PAW, Γ point, dipole correction) then relaxed it for up to 12 steps, towards 0.12 eV/Å. Atoms tagged 0 stayed where the potentials put them, and those tagged 2 moved as one body. The undoped stacks' and crystalline oxides' values were calculated beforehand in the DFT code, with the same PAW files. A threshold shift is the vacuum step of a blank, which is the same stack with a layer of HfO₂, less this stack's.", "check_against_measurements": "This method missed its check: for six elements, differences between mean shifts were 0.32 V off, where 0.25 was allowed and predicting no change gives 0.44. That supports a large change's direction, and not its size. The other quantities are unchecked. Measured with Sc alone, in other stacks: −0.05 V for a whole film of its oxide, with fixed charge taken out (Adachi et al., ECS Transactions 11(4), 157, 2007). Measured with Y alone, in other stacks: −0.14 V for 0.1 nm of its oxide, and −0.22 V for 0.7 nm (Zheng et al., IEEE Transactions on Electron Devices, 2022).", "limits": "There is no silicon channel, gate metal or fixed charge, and the layer was put at the interface by hand. The potentials have no explicit long-range electrostatics. PET-MAD's energies favour large dipoles more than r²SCAN's do, so it probably exaggerates differences between layers. The slab's free faces can set its gap. The melt's height is fixed by an assumed volume for each oxide, which the added thickness mostly repeats.", "note": "This is one small glass. Its step scatters from glass to glass by 0.6 to 1.2 V, depending on the layer, so only the mean of many is a prediction. A state's shares are as the DFT code divides it among the atoms, and another division would give other shares.", "zero_of_the_shifts": "The blank only adds HfO₂ to HfO₂, which should shift nothing, yet its vacuum step lies 0.26 ± 0.05 V from that of the stack with no layer, for an unknown cause. So the zero of these shifts is unsure by about that much, and those from the blank were mostly more negative than the measured ones.", "threshold_shift_of_all_cells_V": {"mean": -0.287, "standard_error": 0.081, "cells": 128, "mean_from_the_stack_with_no_layer": -0.023}, "r2SCAN": {"vacuum_step_hafnia_less_silica_eV": -0.842, "slab_gap_eV": 3.748, "highest_filled_state_shares": {"Si": 0.0, "O": 0.94, "Hf": 0.03, "Sc": 0.01, "Y": 0.02}, "lowest_empty_state_shares": {"Si": 0.04, "O": 0.31, "Hf": 0.0, "Sc": 0.64, "Y": 0.01}, "threshold_shift_V": -0.937, "largest_force_left_eV_per_angstrom": 0.108, "dopants": {"Sc": {"effective_coordination_number": 4.44, "oxygen_bond_angstrom": 2.045, "share_of_its_oxygens_on_Si": 0.47, "share_of_its_oxygens_on_Hf": 0.53}, "Y": {"effective_coordination_number": 5.04, "oxygen_bond_angstrom": 2.236, "share_of_its_oxygens_on_Si": 0.52, "share_of_its_oxygens_on_Hf": 0.52}}, "Si_O_Si_bridges": 40, "oxygens_on_one_Si": 16, "O_O_bonds": 0}, "structure_from_the_learned_potentials": {"cell_angstrom": [10.5, 10.5, 29.0], "elements": "Si O O Si O O O O O O O O O O Si O O O O Si O Si O Si O O O Si O O Si O Si Si O O O O O Si O O Si Si Si Si Si O O O O O O Si Si O O O Si Si Si Si O O O O O O Si Si O O O O O Hf O O Hf Hf O O O Hf Hf O Hf O Hf O O Hf O O O O O O O O O O Hf Hf O Hf O Hf Hf Hf O O Hf O O O O O O O O Hf O O O O O O Hf O O Hf O Hf Hf O Hf O Hf Hf Hf O O O Sc O Sc Sc O Y Y O O O Sc O O O Y O O Y O O", "tags": "01100000110010110111111101010010011001101110101111100110110000110000011012222112121222122211122222122121112111112111221112112121122211112221212211111111111111111111", "positions_angstrom": [[5.218, 5.362, 7.97], [1.876, 7.973, 12.129], [8.254, 3.632, 9.354], [4.324, 3.213, 6.082], [1.137, 1.319, 5.897], [6.629, 0.207, 6.1], [0.399, 10.289, 8.052], [4.559, 6.758, 7.411], [3.173, 3.077, 10.021], [4.724, 2.497, 12.182], [2.836, 3.386, 5.44], [2.194, 7.564, 6.627], [0.746, 8.26, 10.041], [7.838, 1.337, 8.217], [1.989, 3.829, 9.142], [9.366, 5.854, 10.118], [4.456, 1.588, 6.21], [8.996, 9.431, 9.553], [6.569, 4.761, 11.9], [0.877, 1.076, 15.404], [5.588, 5.494, 9.521], [4.394, 9.944, 9.436], [5.59, 8.989, 13.073], [4.423, 2.19, 10.643], [0.028, 6.51, 5.479], [10.247, 10.032, 11.726], [10.154, 7.907, 7.632], [0.441, 8.504, 11.692], [5.563, 3.87, 5.205], [4.366, 4.037, 7.504], [9.687, 3.317, 14.601], [4.326, 9.26, 6.259], [7.028, 4.199, 5.907], [9.536, 4.641, 9.084], [9.786, 7.705, 12.559], [3.38, 8.829, 8.623], [7.637, 2.713, 6.116], [3.852, 0.636, 10.363], [10.373, 10.286, 15.136], [1.472, 2.885, 6.176], [2.437, 0.624, 15.401], [5.29, 8.989, 10.385], [6.264, 8.721, 11.654], [0.607, 7.782, 6.309], [3.973, 0.702, 16.055], [0.201, 0.11, 6.43], [8.82, 10.306, 10.912], [6.715, 7.155, 11.424], [4.053, 10.28, 17.398], [10.096, 7.161, 15.487], [7.673, 9.608, 14.789], [1.792, 2.91, 7.768], [9.182, 0.542, 6.119], [5.669, 5.858, 11.104], [7.536, 2.196, 9.553], [9.522, 5.233, 7.528], [5.931, 2.326, 9.88], [0.447, 2.256, 14.334], [10.381, 8.952, 8.864], [7.81, 1.194, 6.615], [5.103, 0.162, 6.652], [3.623, 8.076, 7.198], [2.358, 5.428, 9.282], [8.377, 1.344, 10.702], [5.194, 0.178, 8.259], [0.514, 9.245, 5.595], [6.644, 5.122, 7.202], [0.252, 3.848, 5.703], [9.777, 5.136, 5.941], [6.039, 9.268, 14.628], [8.313, 2.486, 14.986], [8.309, 4.967, 5.22], [0.005, 1.741, 19.719], [5.376, 8.44, 21.97], [5.377, 5.721, 21.786], [1.879, 6.975, 23.367], [1.878, 5.722, 21.786], [10.234, 4.294, 15.857], [8.833, 5.926, 19.729], [5.374, 1.72, 23.359], [7.149, 9.7, 20.136], [3.624, 0.427, 23.724], [3.672, 10.145, 20.043], [7.125, 9.558, 22.256], [0.126, 4.313, 22.273], [1.873, 3.195, 21.977], [3.373, 8.382, 17.863], [7.122, 2.867, 23.793], [8.873, 1.72, 23.361], [8.876, 3.198, 21.98], [9.077, 9.804, 18.029], [3.659, 3.511, 17.912], [7.139, 1.789, 20.082], [7.125, 8.122, 23.789], [1.869, 0.471, 21.772], [8.88, 5.726, 21.792], [8.872, 0.473, 21.772], [1.878, 8.442, 21.969], [1.562, 4.551, 17.969], [0.124, 2.866, 23.795], [5.374, 0.469, 21.771], [7.16, 4.544, 20.197], [3.626, 4.31, 22.266], [1.802, 0.54, 19.625], [0.113, 4.486, 20.109], [5.256, 6.149, 19.631], [3.627, 8.123, 23.788], [1.778, 5.809, 19.639], [5.197, 6.076, 15.946], [0.07, 3.124, 18.251], [9.329, 4.29, 13.361], [3.57, 4.607, 19.942], [5.377, 6.974, 23.368], [4.938, 5.172, 14.255], [3.424, 7.151, 19.607], [5.146, 2.36, 18.793], [7.122, 0.425, 23.728], [3.629, 5.678, 23.74], [5.549, 4.832, 18.069], [8.84, 4.562, 18.185], [5.358, 7.648, 18.11], [3.627, 9.558, 22.252], [7.106, 7.029, 19.864], [2.265, 2.177, 18.621], [7.127, 5.679, 23.746], [3.539, 4.876, 16.457], [8.877, 8.444, 21.978], [0.059, 7.057, 20.014], [6.993, 3.301, 18.706], [5.376, 3.194, 21.974], [0.134, 5.679, 23.749], [1.872, 1.72, 23.36], [6.659, 0.02, 17.835], [5.525, 0.506, 19.468], [0.035, 8.457, 18.562], [1.487, 7.114, 17.92], [0.128, 9.56, 22.254], [0.121, 0.425, 23.729], [8.879, 6.977, 23.374], [8.771, 0.642, 19.643], [7.126, 4.312, 22.271], [0.056, 9.769, 20.158], [3.624, 2.868, 23.789], [0.131, 8.123, 23.788], [9.509, 8.658, 14.427], [0.276, 1.645, 16.809], [8.857, 5.764, 16.439], [7.201, 8.536, 18.405], [5.157, 0.094, 15.054], [8.394, 0.706, 16.314], [8.633, 5.798, 12.042], [1.661, 9.632, 18.179], [0.384, 3.815, 9.555], [4.257, 2.269, 16.313], [2.667, 6.963, 10.5], [7.118, 5.392, 15.822], [7.61, 9.6, 11.706], [8.562, 2.11, 18.051], [5.944, 3.525, 13.629], [5.895, 7.921, 15.446], [3.353, 7.428, 16.154], [1.691, 5.931, 16.095], [4.197, 6.334, 11.49], [8.863, 7.217, 18.005]]}, "structure_after_r2SCAN": {"cell_angstrom": [10.5, 10.5, 29.0], "elements": "Si O O Si O O O O O O O O O O Si O O O O Si O Si O Si O O O Si O O Si O Si Si O O O O O Si O O Si Si Si Si Si O O O O O O Si Si O O O Si Si Si Si O O O O O O Si Si O O O O O Hf O O Hf Hf O O O Hf Hf O Hf O Hf O O Hf O O O O O O O O O O Hf Hf O Hf O Hf Hf Hf O O Hf O O O O O O O O Hf O O O O O O Hf O O Hf O Hf Hf O Hf O Hf Hf Hf O O O Sc O Sc Sc O Y Y O O O Sc O O O Y O O Y O O", "tags": "01100000110010110111111101010010011001101110101111100110110000110000011012222112121222122211122222122121112111112111221112112121122211112221212211111111111111111111", "positions_angstrom": [[5.218, 5.362, 7.97], [1.556, 7.716, 12.253], [8.196, 3.618, 9.431], [4.324, 3.213, 6.082], [1.137, 1.319, 5.897], [6.629, 0.207, 6.1], [0.399, 10.289, 8.052], [4.559, 6.758, 7.411], [3.112, 3.034, 10.02], [4.572, 2.316, 12.168], [2.836, 3.386, 5.44], [2.194, 7.564, 6.627], [0.73, 8.306, 10.079], [7.838, 1.337, 8.217], [1.918, 3.764, 9.162], [9.431, 5.823, 10.068], [4.456, 1.588, 6.21], [8.969, 9.386, 9.58], [6.265, 4.771, 11.958], [0.011, 0.755, 15.216], [5.546, 5.457, 9.524], [4.375, 9.925, 9.396], [5.149, 8.847, 12.835], [4.337, 2.105, 10.621], [0.028, 6.51, 5.479], [10.122, 9.955, 11.798], [10.154, 7.907, 7.632], [0.224, 8.398, 11.725], [5.563, 3.87, 5.205], [4.366, 4.037, 7.504], [8.975, 3.047, 14.365], [4.326, 9.26, 6.259], [7.028, 4.199, 5.907], [9.518, 4.583, 9.068], [9.452, 7.587, 12.346], [3.38, 8.829, 8.623], [7.637, 2.713, 6.116], [3.753, 0.567, 10.318], [9.522, 9.98, 14.886], [1.472, 2.885, 6.176], [1.558, 0.294, 15.224], [5.433, 9.042, 10.219], [6.142, 8.68, 11.6], [0.607, 7.782, 6.309], [3.095, 0.424, 15.843], [0.201, 0.11, 6.43], [8.718, 10.225, 10.959], [6.611, 7.12, 11.393], [3.118, 10.054, 17.234], [8.993, 6.806, 15.029], [6.827, 9.35, 14.71], [1.792, 2.91, 7.768], [9.182, 0.542, 6.119], [5.491, 5.881, 11.085], [7.468, 2.156, 9.569], [9.522, 5.233, 7.528], [5.86, 2.283, 9.878], [-0.302, 1.96, 14.149], [10.381, 8.952, 8.864], [7.81, 1.194, 6.615], [5.103, 0.162, 6.652], [3.623, 8.076, 7.198], [2.225, 5.362, 9.292], [8.238, 1.246, 10.725], [5.194, 0.178, 8.259], [0.514, 9.245, 5.595], [6.644, 5.122, 7.202], [0.252, 3.848, 5.703], [9.777, 5.136, 5.941], [5.226, 8.996, 14.47], [7.522, 2.305, 14.58], [8.309, 4.967, 5.22], [-1.091, 1.459, 19.378], [4.257, 8.154, 21.615], [4.258, 5.435, 21.43], [0.76, 6.69, 23.012], [0.759, 5.436, 21.43], [9.303, 3.983, 15.714], [7.731, 5.686, 19.382], [4.255, 1.434, 23.004], [6.029, 9.438, 19.774], [2.505, 0.141, 23.368], [2.546, 9.824, 19.714], [6.006, 9.272, 21.901], [-0.993, 4.027, 21.918], [0.754, 2.909, 21.622], [2.303, 8.141, 17.608], [6.003, 2.581, 23.438], [7.754, 1.434, 23.006], [7.756, 2.912, 21.625], [8.04, 9.555, 17.679], [2.585, 3.263, 17.611], [6.053, 1.548, 19.742], [6.006, 7.836, 23.434], [0.75, 0.186, 21.417], [7.761, 5.44, 21.436], [7.753, 0.187, 21.417], [0.759, 8.156, 21.614], [0.548, 4.303, 17.665], [-0.996, 2.581, 23.439], [4.255, 0.183, 21.416], [6.03, 4.305, 19.839], [2.506, 4.024, 21.91], [0.693, 0.278, 19.287], [-0.974, 4.199, 19.749], [4.19, 5.909, 19.315], [2.508, 7.838, 23.433], [0.694, 5.557, 19.306], [4.129, 5.793, 15.639], [-0.998, 2.907, 17.964], [8.953, 4.079, 13.142], [2.489, 4.351, 19.602], [4.258, 6.688, 23.013], [3.999, 5.008, 13.927], [2.32, 6.883, 19.291], [4.033, 2.136, 18.566], [6.003, 0.14, 23.373], [2.51, 5.393, 23.385], [4.455, 4.622, 17.715], [7.746, 4.332, 17.857], [4.271, 7.479, 17.883], [2.508, 9.272, 21.897], [6.048, 6.793, 19.497], [1.208, 1.918, 18.313], [6.008, 5.393, 23.391], [2.472, 4.557, 16.063], [7.758, 8.159, 21.623], [-1.036, 6.782, 19.658], [5.889, 3.029, 18.378], [4.257, 2.908, 21.619], [-0.985, 5.393, 23.394], [0.753, 1.434, 23.005], [5.69, -0.133, 17.522], [4.408, 0.236, 19.103], [-1.038, 8.2, 18.217], [0.415, 6.868, 17.568], [-0.992, 9.274, 21.899], [-0.998, 0.139, 23.374], [7.76, 6.691, 23.019], [7.649, 0.378, 19.292], [6.006, 4.026, 21.916], [-1.035, 9.484, 19.807], [2.504, 2.582, 23.434], [-0.988, 7.837, 23.432], [8.615, 8.461, 14.079], [-0.73, 1.326, 16.556], [7.805, 5.474, 16.108], [6.127, 8.306, 18.002], [4.215, -0.276, 14.844], [7.536, 0.51, 16.017], [8.424, 5.635, 11.87], [0.586, 9.388, 17.818], [0.307, 3.676, 9.536], [3.366, 1.989, 16.078], [2.372, 6.842, 10.58], [6.084, 4.91, 15.483], [7.529, 9.508, 11.856], [7.515, 1.904, 17.723], [5.501, 3.552, 13.64], [5.039, 7.622, 15.255], [2.384, 7.148, 15.898], [0.67, 5.656, 15.776], [4.061, 6.489, 11.373], [7.791, 6.965, 17.61]]}, "run_times": ["melt and quench of 2 cells with the learned potential PET-MAD, 64 runs (164 atoms): 2,066 to 5,312 s each on 4 vCPUs (AMD EPYC, Intel Xeon).", "r²SCAN relaxation, 128 runs (164 atoms): 88 to 698 s each on 16 vCPUs (AMD EPYC, Intel Xeon).", "HSE06 single point, 4 runs (164 atoms): 453 to 908 s each on 16 vCPUs (AMD EPYC, Intel Xeon)."]}